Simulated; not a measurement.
{"formula": "BaGa2Se2S2", "space_group": "Cccm", "property": "dielectric response", "method": {"name": "r²SCAN perturbation theory for the field, and r²SCAN+rVV10 finite displacements for the vibrations, at 0 K", "program": "dft", "known_error": "In our tests against measurements, in r²SCAN, electronic permittivities of main-group and closed-shell compounds were typically 4% too high (65 crystals), and static ones under 20 were 4% off (85, mostly measured at room temperature)."}, "notes": ["The indices and the reflectance, at normal incidence, hold well below the gap and above the vibrations, and the polarisability is by Clausius and Mossotti's relation. A single permittivity is a mean over directions, and the single index and the reflectance follow from the mean electronic permittivity. The principal indices are listed lowest first, and the birefringence is their spread.", "Tensors have x along a and y in the plane of a and b, and a Born tensor is that of the atom at its site's listed position, with a row for each direction of the field.", "The listed frequencies are harmonic, at Γ and transverse, with each degenerate set given once. Stability away from Γ wasn't calculated.", "The remaining notes are on the crystal's structure and ground state.", "The gap in r²SCAN+rVV10 is typically 20 to 30% too narrow, by our tests."], "structure": {"cell": {"a": 6.145, "b": 11.006, "c": 11.214}, "sites": [["Ba", "4a", 0, 0, 0.25], ["Ga", "8l", 0.0077, 0.2567, 0], ["Se", "8l", 0.2431, 0.9156, 0], ["S", "8k", 0.25, 0.25, 0.1556]], "relaxed_in": "r²SCAN+rVV10", "starting_structure": "a calculated one, made by putting other elements into a structure from the Materials Project or the Crystallography Open Database and relaxing it with the learned potential PET-OMat"}, "values": {"static_permittivity": 8.75, "electronic_permittivity": 5.06, "ionic_permittivity": 3.69, "refractive_index": 2.25, "principal_refractive_indices": [2.109, 2.232, 2.396], "birefringence": 0.288, "reflectance_below_the_gap": 0.148, "electronic_polarisability_Å3_per_formula_unit": 26.0, "static_permittivity_tensor": [[10.3, 0, 0], [0, 8.8, 0], [0, 0, 7.13]], "electronic_permittivity_tensor": [[5.74, 0, 0], [0, 4.98, 0], [0, 0, 4.45]], "born_charges_e": [{"site": "Ba", "mean": 2.67, "tensor": [[1.99, 0, 0], [0, 2.86, 0], [0, 0, 3.17]]}, {"site": "Ga", "mean": 2.48, "tensor": [[3.59, -0.24, 0], [0.01, 2.15, 0], [0, 0, 1.7]]}, {"site": "Se", "mean": -1.8, "tensor": [[-2.08, 0.26, 0], [0.24, -2.01, 0], [0, 0, -1.32]]}, {"site": "S", "mean": -2.02, "tensor": [[-2.51, -0.33, 0], [-0.32, -1.57, 0], [0, 0, -1.97]]}], "infrared_active_frequencies_cm-1": [48, 48, 70, 85, 102, 145, 180, 182, 202, 203, 255, 255, 287, 294, 338], "permittivity_that_each_adds": [0.08, 0.01, 0.33, 0.58, 0.3, 0.36, 0.03, 0.29, 0.31, 0.0, 0.0, 0.39, 0.77, 0.0, 0.24], "other_optical_frequencies_cm-1": [34, 63, 70, 92, 97, 98, 100, 107, 113, 119, 133, 163, 168, 173, 175, 211, 213, 262, 262, 284, 293, 366, 371, 371], "highest_polar_longitudinal_frequency_cm-1": 366}, "ground_state": {"method": "r²SCAN+rVV10", "program": "dft", "energy_above_hull_meV_per_atom": 11, "magnetic_order": "none"}, "notes_on_the_results": {"notes": ["Of the 3.69 that the ions add to the mean permittivity, 0.77 comes from the vibration at 287 cm⁻¹ (kinetic energy 69% S and 29% Ga), 0.58 from that at 85 cm⁻¹ (68% Ba, 20% Se and 12% Ga) and 0.39 from that at 255 cm⁻¹ (53% Ga and 39% Se). The lowest vibration that adds 0.1 or more is at 70 cm⁻¹ (69% Ba and 13% Ga), and adds 0.33. The polar vibrations' mean frequency, weighted by what each adds and taken over inverse squares, is 126 cm⁻¹. That leaves out those under 70 cm⁻¹, which together add only 0.09.", "The lowest optical vibration's kinetic energy is 78% Ba and 18% Se, and the highest one's 74% S and 24% Ga.", "The structure's symmetry forbids piezoelectricity."]}, "run_times": {"this_property": ["r²SCAN+rVV10 finite-difference Γ-point phonons with their ground state (14 atoms, 48 k-points): 76 s on 16 vCPUs (AMD EPYC).", "r²SCAN DFPT permittivity and Born charges with their ground state (14 atoms, 48 k-points, further k-points of its own for the field's response): 23 s on 16 vCPUs (AMD EPYC).", "Together these used 26 vCPU-minutes."]}}